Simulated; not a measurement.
{"formula": "Sr2PtAu3In4", "space_group": "P-4m2", "property": "relaxed structure and formation energy", "method": {"name": "r²SCAN", "program": "dft", "known_error": "On alloys and other crystals with few anions or none in our tests, it missed measured formation enthalpies by 0.05 eV per atom and volumes by 1.5% on average. Its competing phases and elements may have used any of our builds. Put on one zero, their energies agreed within 0.13 meV per atom in nine of ten, but about one magnetic run in fifty ended in another state."}, "notes": ["A learned potential took the relaxation's first steps, and DFT finished it. No distortion of lower symmetry was looked for, except any that an order of spins or orbitals brings, so the crystal may be unstable against one.", "The values with spin–orbit coupling rest on a further run, with no atom moved. All the others leave it out.", "The hull is built from a list of measured and predicted phases of these elements, in the same method. Most of those were relaxed by a learned potential and then loosely by DFT, which in a few left the potential's cell as it was.", "In our tests the cohesive energies of 22 transition metals missed by 0.4 eV per atom on average, and a compound carries its elements' errors in proportion.", "The states at the Fermi level are averaged over about 0.1 eV.", "A label such as Au1 counts that element's sites, in the structure's order.", "The formation energy is relative to fcc Sr (ferromagnetic in r²SCAN, unlike the real metal; the moments lower that metal by about 8 meV per Sr atom), fcc Pt, fcc Au and tetragonal In.", "Our list of phases has no other structure of this formula, so none was compared."], "structure": {"cell": {"a": 4.719, "c": 11.083}, "sites": [["Sr", "2g", 0, 0.5, 0.2366], ["Pt", "1a", 0, 0, 0], ["Au", "1b", 0.5, 0.5, 0], ["Au", "2g", 0, 0.5, 0.6367], ["In", "1c", 0.5, 0.5, 0.5], ["In", "1d", 0, 0, 0.5], ["In", "2g", 0, 0.5, 0.8812]], "relaxed_in": "r²SCAN", "before_relaxation": {"source": "a calculated one from the Alexandria database", "space_group": "P-4m2", "cell": {"a": 4.718, "c": 11.392}, "sites": [["Sr", "2g", 0, 0.5, 0.2388], ["Pt", "1a", 0, 0, 0], ["Au", "1b", 0.5, 0.5, 0], ["Au", "2g", 0, 0.5, 0.6401], ["In", "1c", 0.5, 0.5, 0.5], ["In", "1d", 0, 0, 0.5], ["In", "2g", 0, 0.5, 0.8788]]}}, "values": {"formation_energy_eV_per_atom": -0.651, "energy_above_hull_meV_per_atom": 41, "cohesive_energy_eV_per_atom": 3.56, "band_gap_eV": 0.0, "states_at_fermi_level_per_eV_per_atom": 0.46, "unenhanced_sommerfeld_coefficient_mJ_per_K2_per_mol_of_atoms": 1.09, "density_g_per_cm3": 9.56, "volume_Å3_per_atom": 24.68, "magnetic_order": "none", "formation_energy_with_spin_orbit_eV_per_atom": -0.651, "band_gap_with_spin_orbit_eV": 0.0, "states_at_fermi_level_with_spin_orbit_per_eV_per_atom": 0.45, "dimensions_of_bonding": 3, "is_polar": false, "nearest_neighbours_Å": {"Au–In": 2.7, "Pt–In": 2.7, "Sr–Pt": 3.53}, "neighbours": {"Sr": "2 Pt at 3.53 Å, 6 Au (2 at 3.53 and 4 at 3.62 Å) and 8 In (4 at 3.58 and 4 at 3.75 Å)", "Pt": "4 In at 2.70 Å, 4 Au at 3.34 Å and 4 Sr at 3.53 Å", "Au1": "4 In at 2.70 Å, 4 Pt at 3.34 Å and 4 Sr at 3.53 Å", "Au2": "5 In (1 at 2.71 and 4 at 2.80 Å) and 4 Sr at 3.62 Å", "In1 and In2": "4 Au at 2.80 Å, 4 In at 3.34 Å and 4 Sr at 3.75 Å [distorted cuboctahedron]", "In3": "2 Pt at 2.70 Å, 3 Au (2 at 2.70 and 1 at 2.71 Å) and 4 Sr at 3.58 Å"}, "lowest_mixture_of_other_formulas": [{"formula": "SrAu2In2", "space_group": "Pnma", "share_of_atoms": 0.625, "formation_energy_eV_per_atom": -0.641, "structure_is_from": "the Materials Project"}, {"formula": "Sr4Pt9In13", "space_group": "P-6m2", "share_of_atoms": 0.26, "formation_energy_eV_per_atom": -0.768, "structure_is_by_analogy": true}, {"formula": "SrAu2", "space_group": "Imma", "share_of_atoms": 0.075, "formation_energy_eV_per_atom": -0.793, "structure_is_from": "the Materials Project"}, {"formula": "SrPtIn2", "space_group": "Cmcm", "share_of_atoms": 0.04, "formation_energy_eV_per_atom": -0.8, "structure_is_from": "the Materials Project"}], "energy_above_that_mixture_meV_per_atom": 41}, "notes_on_the_results": {"notes": ["No lower state came from starting with parallel spins."]}, "run_times": {"relaxation_and_ground_state": ["The learned potential PET-MAD, first guess at the structure, which DFT may not use (10 atoms): 22 s on 4 vCPUs (AMD EPYC).", "r²SCAN single point, 5 runs (10 atoms): from 13 s (128 k-points, light settings) to 28 s (384 k-points) on 4 vCPUs (AMD EPYC), summing to 98 s.", "r²SCAN relaxation (10 atoms, 192 k-points, 6 steps): 15 s on 16 vCPUs (AMD EPYC).", "r²SCAN single point with band energies (10 atoms, 196 k-points, bands at 101 k-points): 17 s on 16 vCPUs (AMD EPYC).", "r²SCAN single point with density of states (10 atoms, 72 k-points, 576-point k-mesh for the density of states): 31 s on 4 vCPUs (AMD EPYC).", "r²SCAN+SOC single point with density of states (10 atoms, 72 k-points, 576-point k-mesh for the density of states): 37 s on 16 vCPUs (AMD EPYC).", "Together these used 28 vCPU-minutes."]}}